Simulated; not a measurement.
{"material": "amorphous Hf₀.₉La₀.₁O₁.₉₅ on GaN", "family": "amorphous insulators on GaN and silicon carbide", "design": {"channel": "GaN", "host": "Hf", "guest": "La", "share": 0.1, "nitrogen": 0}, "what": "one periodic stack of amorphous Hf₀.₉La₀.₁O₁.₉₅ and GaN(0001), with two interfaces", "formula": "Ga120Hf32La4H18N120O79", "method": "Quenched from the melt with the learned potential PET-MAD, and partly relaxed in r²SCAN with the channel's inner planes held. The barriers use this stack's line-up, HSE06 edges for the channel, and dielectric-dependent PBE0 edges for the vibrating glass. The channel is two mirrored halves, whose backs are capped with hydrogen and face each other across a gap.", "check_against_measurements": {"summary": "Barriers for holes were compared with 18 photoemission values from three groups, mostly of simple oxides on GaN. A change of insulator within one group's values was 0.63 eV off, against 1.03 eV for predicting no change, but among the metal oxides alone it was hardly better than predicting no change. Barriers for electrons failed the same check (1.6 eV off, no better than no change), and oxynitrides, the interface's own dipole and the other properties are unchecked.", "properties": {"barrier for holes": {"bar": "missed, with an error in a change of 0.63 eV, where 0.5 was allowed and predicting no change gives 1.03", "least_change_taken_as_resolved": "0.65 eV"}}, "failed": {"barrier for electrons": "an error in a change of 1.63 eV, against a bar of 0.50 and 1.60 for predicting no change"}}, "known_limit": "Against 12 measured cases on GaN and SiC, ten of this method's conduction edges were within about 0.8 eV, as often high as low. MgO's was about 3 eV too low, and that of an oxide of Al and Ti 1.5 eV too high. So a change in the barrier for electrons between insulators was no better than predicting none.", "caveats": ["By our own rule, a cell is partly crystallised if its cations' strongest Bragg peak is over half a perfect crystal's. Glassy ones have 0.15 to 0.4 of it, and some lie between.", "The hybrid's gaps of these glasses can miss those of real films by about 2 eV either way. Silica's is 9.9 eV against a measured 8.9 (Afanas'ev and Stesmans, 2000), and MgO's barriers on GaN are 2.3 eV for holes and 0.1 for electrons, against a measured 1.2 and 2.8 (Supardan and colleagues, 2019)."], "against_photoemission": "This very pair wasn't compared. In the check's HfO₂ on GaN, the barrier for holes is 0.31 eV above the median of 2 series of measurements (whose values span 1.3 eV). This design may miss by another amount.", "quench_ps": 13.8, "partly_crystallised": false, "strongest_bragg_peak_of_the_cations": 0.318, "barriers_ev": {"electrons": 1.956, "holes": 0.968}, "r2scan_gap_at_one_k_point_ev": 2.224, "largest_force_left_ev_angstrom": 0.119, "structure_from_learned_potential": {"lattice_angstrom": [[9.567, 5.524, 0.0], [-9.567, 5.524, 0.0], [0.0, 0.0, 45.242]], "sites_fractional": [["Ga", 0.002, 0.503, 0.6199], ["Ga", 0.1639, 0.8327, 0.612], ["Ga", 0.9968, 0.9987, 0.6203], ["Ga", 0.157, 0.3284, 0.6211], ["Ga", 0.3351, 0.6669, 0.6187], ["Ga", 0.3282, 0.1718, 0.6243], ["Ga", 0.4916, 0.4971, 0.6239], ["Ga", 0.6646, 0.8301, 0.6175], ["Ga", 0.495, 0.9968, 0.6197], ["Ga", 0.6669, 0.3317, 0.6228], ["Ga", 0.8278, 0.663, 0.6206], ["Ga", 0.8254, 0.161, 0.6202], ["N", 0.1665, 0.6672, 0.6045], ["N", 0.3294, 0.0044, 0.6073], ["N", 0.1645, 0.1658, 0.6063], ["N", 0.3269, 0.4945, 0.6065], ["N", 0.498, 0.8336, 0.6044], ["N", 0.4988, 0.3327, 0.6088], ["N", 0.6604, 0.6586, 0.6063], ["N", 0.8318, 0.9985, 0.6048], ["N", 0.6614, 0.1652, 0.6062], ["N", 0.8328, 0.499, 0.6065], ["N", 0.9947, 0.8298, 0.606], ["N", 0.9929, 0.3318, 0.6068], ["Ga", 0.1667, 0.6649, 0.5614], ["Ga", 0.3352, 0.0035, 0.5625], ["Ga", 0.1672, 0.1669, 0.5633], ["Ga", 0.333, 0.4984, 0.5633], ["Ga", 0.4999, 0.8336, 0.5621], ["Ga", 0.5002, 0.3337, 0.5645], ["Ga", 0.665, 0.6644, 0.5631], ["Ga", 0.8333, 0.0003, 0.5623], ["Ga", 0.6667, 0.1674, 0.5631], ["Ga", 0.8328, 0.4993, 0.5633], ["Ga", 0.997, 0.8329, 0.562], ["Ga", 0.9993, 0.3328, 0.5632], ["N", 0.0, 0.5, 0.5486], ["N", 0.1667, 0.8333, 0.5486], ["N", 0.0, 0.0, 0.5486], ["N", 0.1667, 0.3333, 0.5486], ["N", 0.3333, 0.6667, 0.5486], ["N", 0.3333, 0.1667, 0.5486], ["N", 0.5, 0.5, 0.5486], ["N", 0.6667, 0.8333, 0.5486], ["N", 0.5, 0.0, 0.5486], ["N", 0.6667, 0.3333, 0.5486], ["N", 0.8333, 0.6667, 0.5486], ["N", 0.8333, 0.1667, 0.5486], ["Ga", 0.0, 0.5, 0.5054], ["Ga", 0.1667, 0.8333, 0.5054], ["Ga", 0.0, 0.0, 0.5054], ["Ga", 0.1667, 0.3333, 0.5054], ["Ga", 0.3333, 0.6667, 0.5054], ["Ga", 0.3333, 0.1667, 0.5054], ["Ga", 0.5, 0.5, 0.5054], ["Ga", 0.6667, 0.8333, 0.5054], ["Ga", 0.5, 0.0, 0.5054], ["Ga", 0.6667, 0.3333, 0.5054], ["Ga", 0.8333, 0.6667, 0.5054], ["Ga", 0.8333, 0.1667, 0.5054], ["N", 0.1667, 0.6667, 0.4912], ["N", 0.3333, 1.0, 0.4912], ["N", 0.1667, 0.1667, 0.4912], ["N", 0.3333, 0.5, 0.4912], ["N", 0.5, 0.8333, 0.4912], ["N", 0.5, 0.3333, 0.4912], ["N", 0.6667, 0.6667, 0.4912], ["N", 0.8333, 1.0, 0.4912], ["N", 0.6667, 0.1667, 0.4912], ["N", 0.8333, 0.5, 0.4912], ["N", 0.0, 0.8333, 0.4912], ["N", 1.0, 0.3333, 0.4912], ["Ga", 0.1667, 0.6667, 0.448], ["Ga", 0.3333, 1.0, 0.448], ["Ga", 0.1667, 0.1667, 0.448], ["Ga", 0.3333, 0.5, 0.448], ["Ga", 0.5, 0.8333, 0.448], ["Ga", 0.5, 0.3333, 0.448], ["Ga", 0.6667, 0.6667, 0.448], ["Ga", 0.8333, 1.0, 0.448], ["Ga", 0.6667, 0.1667, 0.448], ["Ga", 0.8333, 0.5, 0.448], ["Ga", 0.0, 0.8333, 0.448], ["Ga", 1.0, 0.3333, 0.448], ["N", 0.0, 0.5, 0.4338], ["N", 0.1667, 0.8333, 0.4338], ["N", 0.0, 0.0, 0.4338], ["N", 0.1667, 0.3333, 0.4338], ["N", 0.3333, 0.6667, 0.4338], ["N", 0.3333, 0.1667, 0.4338], ["N", 0.5, 0.5, 0.4338], ["N", 0.6667, 0.8333, 0.4338], ["N", 0.5, 0.0, 0.4338], ["N", 0.6667, 0.3333, 0.4338], ["N", 0.8333, 0.6667, 0.4338], ["N", 0.8333, 0.1667, 0.4338], ["Ga", 0.0, 0.5, 0.3905], ["Ga", 0.1667, 0.8333, 0.3905], ["Ga", 0.0, 0.0, 0.3905], ["Ga", 0.1667, 0.3333, 0.3905], ["Ga", 0.3333, 0.6667, 0.3905], ["Ga", 0.3333, 0.1667, 0.3905], ["Ga", 0.5, 0.5, 0.3905], ["Ga", 0.6667, 0.8333, 0.3905], ["Ga", 0.5, 0.0, 0.3905], ["Ga", 0.6667, 0.3333, 0.3905], ["Ga", 0.8333, 0.6667, 0.3905], ["Ga", 0.8333, 0.1667, 0.3905], ["N", 0.1667, 0.6667, 0.3764], ["N", 0.3333, 1.0, 0.3764], ["N", 0.1667, 0.1667, 0.3764], ["N", 0.3333, 0.5, 0.3764], ["N", 0.5, 0.8333, 0.3764], ["N", 0.5, 0.3333, 0.3764], ["N", 0.6667, 0.6667, 0.3764], ["N", 0.8333, 1.0, 0.3764], ["N", 0.6667, 0.1667, 0.3764], ["N", 0.8333, 0.5, 0.3764], ["N", 0.0, 0.8333, 0.3764], ["N", 1.0, 0.3333, 0.3764], ["H", 0.3333, 1.0, 0.3539], ["H", 0.1667, 0.1667, 0.3539], ["H", 0.3333, 0.5, 0.3539], ["H", 0.5, 0.8333, 0.3539], ["H", 0.6667, 0.6667, 0.3539], ["H", 0.6667, 0.1667, 0.3539], ["H", 0.8333, 0.5, 0.3539], ["H", 0.0, 0.8333, 0.3539], ["H", 1.0, 0.3333, 0.3539], ["Ga", 0.0032, 0.5016, 0.0011], ["Ga", 0.1715, 0.8358, 0.0018], ["Ga", 0.0027, 0.9994, 0.0036], ["Ga", 0.1715, 0.3387, 0.0009], ["Ga", 0.3374, 0.6683, 0.9984], ["Ga", 0.3446, 0.1692, 0.0025], ["Ga", 0.5035, 0.5021, 0.9993], ["Ga", 0.6704, 0.8341, 0.0006], ["Ga", 0.5041, 0.0005, 0.9995], ["Ga", 0.6714, 0.3359, 0.9981], ["Ga", 0.8374, 0.6663, 0.0016], ["Ga", 0.8362, 0.1668, 0.001], ["N", 0.1715, 0.6663, 0.0144], ["N", 0.3395, 0.0011, 0.0151], ["N", 0.1732, 0.1706, 0.0141], ["N", 0.3379, 0.5034, 0.0138], ["N", 0.5027, 0.8323, 0.0137], ["N", 0.5074, 0.3395, 0.0143], ["N", 0.6685, 0.6676, 0.0144], ["N", 0.8347, 1.0, 0.0151], ["N", 0.6699, 0.1684, 0.0136], ["N", 0.8367, 0.4987, 0.0145], ["N", 0.0033, 0.8334, 0.0154], ["N", 0.0033, 0.3342, 0.0144], ["Ga", 0.1677, 0.6662, 0.0574], ["Ga", 0.3345, 0.9999, 0.0579], ["Ga", 0.1681, 0.1679, 0.0577], ["Ga", 0.3346, 0.5012, 0.0571], ["Ga", 0.5, 0.8329, 0.057], ["Ga", 0.502, 0.3352, 0.0573], ["Ga", 0.6665, 0.6667, 0.0574], ["Ga", 0.8327, 0.9998, 0.058], ["Ga", 0.6667, 0.1671, 0.0569], ["Ga", 0.8333, 0.4991, 0.0574], ["Ga", 0.0003, 0.8327, 0.0582], ["Ga", 0.0004, 0.3335, 0.0576], ["N", 0.0, 0.5, 0.0716], ["N", 0.1667, 0.8333, 0.0716], ["N", 0.0, 0.0, 0.0716], ["N", 0.1667, 0.3333, 0.0716], ["N", 0.3333, 0.6667, 0.0716], ["N", 0.3333, 0.1667, 0.0716], ["N", 0.5, 0.5, 0.0716], ["N", 0.6667, 0.8333, 0.0716], ["N", 0.5, 0.0, 0.0716], ["N", 0.6667, 0.3333, 0.0716], ["N", 0.8333, 0.6667, 0.0716], ["N", 0.8333, 0.1667, 0.0716], ["Ga", 0.0, 0.5, 0.1148], ["Ga", 0.1667, 0.8333, 0.1148], ["Ga", 0.0, 0.0, 0.1148], ["Ga", 0.1667, 0.3333, 0.1148], ["Ga", 0.3333, 0.6667, 0.1148], ["Ga", 0.3333, 0.1667, 0.1148], ["Ga", 0.5, 0.5, 0.1148], ["Ga", 0.6667, 0.8333, 0.1148], ["Ga", 0.5, 0.0, 0.1148], ["Ga", 0.6667, 0.3333, 0.1148], ["Ga", 0.8333, 0.6667, 0.1148], ["Ga", 0.8333, 0.1667, 0.1148], ["N", 0.1667, 0.6667, 0.129], ["N", 0.3333, 1.0, 0.129], ["N", 0.1667, 0.1667, 0.129], ["N", 0.3333, 0.5, 0.129], ["N", 0.5, 0.8333, 0.129], ["N", 0.5, 0.3333, 0.129], ["N", 0.6667, 0.6667, 0.129], ["N", 0.8333, 1.0, 0.129], ["N", 0.6667, 0.1667, 0.129], ["N", 0.8333, 0.5, 0.129], ["N", 0.0, 0.8333, 0.129], ["N", 1.0, 0.3333, 0.129], ["Ga", 0.1667, 0.6667, 0.1722], ["Ga", 0.3333, 1.0, 0.1722], ["Ga", 0.1667, 0.1667, 0.1722], ["Ga", 0.3333, 0.5, 0.1722], ["Ga", 0.5, 0.8333, 0.1722], ["Ga", 0.5, 0.3333, 0.1722], ["Ga", 0.6667, 0.6667, 0.1722], ["Ga", 0.8333, 1.0, 0.1722], ["Ga", 0.6667, 0.1667, 0.1722], ["Ga", 0.8333, 0.5, 0.1722], ["Ga", 0.0, 0.8333, 0.1722], ["Ga", 1.0, 0.3333, 0.1722], ["N", 0.0, 0.5, 0.1864], ["N", 0.1667, 0.8333, 0.1864], ["N", 0.0, 0.0, 0.1864], ["N", 0.1667, 0.3333, 0.1864], ["N", 0.3333, 0.6667, 0.1864], ["N", 0.3333, 0.1667, 0.1864], ["N", 0.5, 0.5, 0.1864], ["N", 0.6667, 0.8333, 0.1864], ["N", 0.5, 0.0, 0.1864], ["N", 0.6667, 0.3333, 0.1864], ["N", 0.8333, 0.6667, 0.1864], ["N", 0.8333, 0.1667, 0.1864], ["Ga", 0.0, 0.5, 0.2296], ["Ga", 0.1667, 0.8333, 0.2296], ["Ga", 0.0, 0.0, 0.2296], ["Ga", 0.1667, 0.3333, 0.2296], ["Ga", 0.3333, 0.6667, 0.2296], ["Ga", 0.3333, 0.1667, 0.2296], ["Ga", 0.5, 0.5, 0.2296], ["Ga", 0.6667, 0.8333, 0.2296], ["Ga", 0.5, 0.0, 0.2296], ["Ga", 0.6667, 0.3333, 0.2296], ["Ga", 0.8333, 0.6667, 0.2296], ["Ga", 0.8333, 0.1667, 0.2296], ["N", 0.1667, 0.6667, 0.2438], ["N", 0.3333, 1.0, 0.2438], ["N", 0.1667, 0.1667, 0.2438], ["N", 0.3333, 0.5, 0.2438], ["N", 0.5, 0.8333, 0.2438], ["N", 0.5, 0.3333, 0.2438], ["N", 0.6667, 0.6667, 0.2438], ["N", 0.8333, 1.0, 0.2438], ["N", 0.6667, 0.1667, 0.2438], ["N", 0.8333, 0.5, 0.2438], ["N", 0.0, 0.8333, 0.2438], ["N", 1.0, 0.3333, 0.2438], ["H", 0.3333, 1.0, 0.2663], ["H", 0.1667, 0.1667, 0.2663], ["H", 0.3333, 0.5, 0.2663], ["H", 0.5, 0.8333, 0.2663], ["H", 0.6667, 0.6667, 0.2663], ["H", 0.6667, 0.1667, 0.2663], ["H", 0.8333, 0.5, 0.2663], ["H", 0.0, 0.8333, 0.2663], ["H", 1.0, 0.3333, 0.2663], ["O", 0.3534, 0.4873, 0.8769], ["Hf", 0.5115, 0.8698, 0.9277], ["O", 0.5109, 0.9825, 0.9597], ["O", 0.5259, 0.7721, 0.7984], ["Hf", 0.3488, 0.51, 0.927], ["O", 0.661, 0.3298, 0.9581], ["O", 0.1844, 0.3477, 0.9588], ["Hf", 0.71, 0.1363, 0.8775], ["O", 0.5089, 0.0248, 0.8951], ["O", 0.0269, 0.544, 0.6608], ["O", 0.1026, 0.3292, 0.8518], ["O", 0.1195, 0.1711, 0.7136], ["Hf", 0.0282, 0.4012, 0.7419], ["O", 0.1732, 0.8238, 0.9622], ["Hf", 0.9933, 0.6836, 0.8195], ["O", 0.5061, 0.7759, 0.7072], ["O", 0.457, 0.2034, 0.8038], ["Hf", 0.3323, 0.7448, 0.8083], ["O", 0.1585, 0.6909, 0.8465], ["O", 0.1237, 0.2989, 0.6615], ["O", 0.5399, 0.2214, 0.7439], ["O", 0.011, 0.0152, 0.9627], ["Hf", 0.4367, 0.305, 0.7645], ["Hf", 0.1651, 0.2153, 0.8757], ["O", 0.2572, 0.2181, 0.8387], ["O", 0.0337, 0.6334, 0.7784], ["O", 0.8581, 0.4899, 0.8267], ["Hf", 0.3539, 0.8832, 0.8671], ["O", 0.7025, 0.3441, 0.663], ["O", 0.6239, 0.9876, 0.7629], ["O", 0.2354, 0.8621, 0.7986], ["Hf", 0.2136, 0.3422, 0.8067], ["O", 0.9784, 0.7865, 0.7436], ["O", 0.1566, 0.4932, 0.9096], ["O", 0.8572, 0.8366, 0.9127], ["O", 0.8002, 0.9529, 0.7079], ["Hf", 0.1971, 0.6282, 0.6902], ["O", 0.5264, 0.6888, 0.9121], ["O", 0.6427, 0.4556, 0.7797], ["O", 0.2525, 0.8149, 0.7092], ["O", 0.8035, 0.1216, 0.6605], ["Hf", 0.9805, 0.3324, 0.9328], ["O", 0.4711, 0.9495, 0.8296], ["O", 0.6364, 0.526, 0.9012], ["O", 0.3189, 0.7288, 0.7626], ["O", 0.0498, 0.9465, 0.8071], ["O", 0.2398, 0.5371, 0.8167], ["Hf", 0.8789, 0.9111, 0.8312], ["Hf", 0.6928, 0.6642, 0.9352], ["O", 0.3219, 0.6687, 0.6579], ["Hf", 0.2899, 0.3376, 0.689], ["O", 0.5797, 0.4789, 0.8367], ["Hf", 0.0344, 0.8697, 0.8876], ["Hf", 0.6986, 0.1884, 0.7479], ["O", 0.3383, 0.6657, 0.956], ["O", 0.8311, 0.291, 0.9049], ["O", 0.6347, 0.2522, 0.8605], ["La", 0.3957, 0.0763, 0.7013], ["Hf", 0.6152, 0.6221, 0.7976], ["O", 0.8286, 0.9795, 0.7948], ["Hf", 0.1706, 0.8056, 0.7503], ["Hf", 0.8475, 0.508, 0.6832], ["O", 0.6879, 0.8416, 0.9583], ["Hf", 0.6577, 0.3404, 0.8207], ["O", 0.3187, 0.3158, 0.9135], ["Hf", 0.6621, 0.0024, 0.8078], ["Hf", 0.9575, 0.1114, 0.6851], ["O", 0.4095, 0.457, 0.79], ["Hf", 0.1511, 0.6817, 0.9354], ["La", 0.6533, 0.6721, 0.695], ["O", 0.8436, 0.3918, 0.7577], ["O", 0.7057, 0.993, 0.9094], ["O", 0.4039, 0.3588, 0.7248], ["O", 0.2473, 0.0085, 0.7469], ["O", 0.461, 0.4887, 0.665], ["O", 0.0008, 0.0275, 0.865], ["O", 0.7001, 0.1953, 0.7984], ["O", 0.4855, 0.9879, 0.6601], ["O", 0.3547, 0.1743, 0.9615], ["Hf", 0.5614, 0.5921, 0.8679], ["O", 0.8884, 0.2296, 0.7239], ["O", 0.6515, 0.8145, 0.6573], ["La", 0.0167, 0.0165, 0.7547], ["O", 0.0167, 0.4982, 0.9594], ["O", 0.3195, 0.7837, 0.9077], ["O", 0.8637, 0.1668, 0.9603], ["O", 0.0769, 0.3197, 0.7764], ["O", 0.6202, 0.684, 0.7541], ["La", 0.5406, 0.2733, 0.92], ["Hf", 0.1914, 0.1656, 0.9434], ["O", 0.8179, 0.6515, 0.9621], ["O", 0.7486, 0.5373, 0.7175], ["O", 0.8266, 0.6949, 0.7962], ["O", 0.7681, 0.0465, 0.8471], ["O", 0.2015, 0.4733, 0.713], ["O", 0.1719, 0.0546, 0.9076], ["O", 0.0219, 0.1825, 0.9146], ["O", 0.602, 0.0757, 0.7116], ["O", 0.2299, 0.9624, 0.8576], ["O", 0.3934, 0.7219, 0.8559], ["Hf", 0.8583, 0.0004, 0.9339], ["O", 0.8238, 0.6503, 0.6618], ["Hf", 0.629, 0.9576, 0.6818], ["Hf", 0.8431, 0.5781, 0.7571], ["Hf", 0.5177, 0.7895, 0.7501], ["O", 0.9255, 0.7655, 0.8523], ["O", 0.9937, 0.9923, 0.66], ["O", 0.044, 0.7137, 0.9056], ["O", 0.6758, 0.7483, 0.8394], ["Hf", 0.2604, 0.0545, 0.8138], ["O", 0.2312, 0.1892, 0.7821], ["Hf", 0.2072, 0.5404, 0.8615], ["O", 0.0108, 0.5617, 0.7181], ["O", 0.5021, 0.5217, 0.9575], ["O", 0.3247, 0.1929, 0.6656]]}, "structure_after_r2scan": {"lattice_angstrom": [[9.567, 5.524, 0.0], [-9.567, 5.524, 0.0], [0.0, 0.0, 45.242]], "sites_fractional": [["Ga", 0.0011, 0.5036, 0.6198], ["Ga", 0.1636, 0.8326, 0.6126], ["Ga", 0.9964, 0.9994, 0.6199], ["Ga", 0.1571, 0.3292, 0.6208], ["Ga", 0.3344, 0.6671, 0.6189], ["Ga", 0.3281, 0.1725, 0.6239], ["Ga", 0.4916, 0.4982, 0.6241], ["Ga", 0.6641, 0.8312, 0.6176], ["Ga", 0.4944, 0.9972, 0.6196], ["Ga", 0.6668, 0.3322, 0.6221], ["Ga", 0.8275, 0.6634, 0.6205], ["Ga", 0.8252, 0.1615, 0.62], ["N", 0.1662, 0.6674, 0.6044], ["N", 0.3288, 0.0047, 0.6071], ["N", 0.1643, 0.1665, 0.606], ["N", 0.3272, 0.4952, 0.6065], ["N", 0.4972, 0.8337, 0.6044], ["N", 0.4988, 0.334, 0.6085], ["N", 0.6602, 0.6599, 0.6064], ["N", 0.8313, 0.9992, 0.6046], ["N", 0.6612, 0.1653, 0.606], ["N", 0.8326, 0.4999, 0.6061], ["N", 0.9946, 0.8301, 0.6059], ["N", 0.9927, 0.3325, 0.6066], ["Ga", 0.1667, 0.6651, 0.5616], ["Ga", 0.3349, 0.0034, 0.5627], ["Ga", 0.1672, 0.1671, 0.5634], ["Ga", 0.3331, 0.4986, 0.5635], ["Ga", 0.4998, 0.8336, 0.5622], ["Ga", 0.5002, 0.3341, 0.5646], ["Ga", 0.6648, 0.6645, 0.5633], ["Ga", 0.8332, 0.0004, 0.5624], ["Ga", 0.6667, 0.1673, 0.5632], ["Ga", 0.8328, 0.4995, 0.5633], ["Ga", 0.9971, 0.8328, 0.5622], ["Ga", 0.9991, 0.3329, 0.5633], ["N", 0.0, 0.5, 0.5486], ["N", 0.1667, 0.8333, 0.5486], ["N", 0.0, 0.0, 0.5486], ["N", 0.1667, 0.3333, 0.5486], ["N", 0.3333, 0.6667, 0.5486], ["N", 0.3333, 0.1667, 0.5486], ["N", 0.5, 0.5, 0.5486], ["N", 0.6667, 0.8333, 0.5486], ["N", 0.5, 0.0, 0.5486], ["N", 0.6667, 0.3333, 0.5486], ["N", 0.8333, 0.6667, 0.5486], ["N", 0.8333, 0.1667, 0.5486], ["Ga", 0.0, 0.5, 0.5054], ["Ga", 0.1667, 0.8333, 0.5054], ["Ga", 0.0, 0.0, 0.5054], ["Ga", 0.1667, 0.3333, 0.5054], ["Ga", 0.3333, 0.6667, 0.5054], ["Ga", 0.3333, 0.1667, 0.5054], ["Ga", 0.5, 0.5, 0.5054], ["Ga", 0.6667, 0.8333, 0.5054], ["Ga", 0.5, 0.0, 0.5054], ["Ga", 0.6667, 0.3333, 0.5054], ["Ga", 0.8333, 0.6667, 0.5054], ["Ga", 0.8333, 0.1667, 0.5054], ["N", 0.1667, 0.6667, 0.4912], ["N", 0.3333, 1.0, 0.4912], ["N", 0.1667, 0.1667, 0.4912], ["N", 0.3333, 0.5, 0.4912], ["N", 0.5, 0.8333, 0.4912], ["N", 0.5, 0.3333, 0.4912], ["N", 0.6667, 0.6667, 0.4912], ["N", 0.8333, 1.0, 0.4912], ["N", 0.6667, 0.1667, 0.4912], ["N", 0.8333, 0.5, 0.4912], ["N", 0.0, 0.8333, 0.4912], ["N", 1.0, 0.3333, 0.4912], ["Ga", 0.1667, 0.6667, 0.448], ["Ga", 0.3333, 1.0, 0.448], ["Ga", 0.1667, 0.1667, 0.448], ["Ga", 0.3333, 0.5, 0.448], ["Ga", 0.5, 0.8333, 0.448], ["Ga", 0.5, 0.3333, 0.448], ["Ga", 0.6667, 0.6667, 0.448], ["Ga", 0.8333, 1.0, 0.448], ["Ga", 0.6667, 0.1667, 0.448], ["Ga", 0.8333, 0.5, 0.448], ["Ga", 0.0, 0.8333, 0.448], ["Ga", 1.0, 0.3333, 0.448], ["N", 0.0, 0.5, 0.4338], ["N", 0.1667, 0.8333, 0.4338], ["N", 0.0, 0.0, 0.4338], ["N", 0.1667, 0.3333, 0.4338], ["N", 0.3333, 0.6667, 0.4338], ["N", 0.3333, 0.1667, 0.4338], ["N", 0.5, 0.5, 0.4338], ["N", 0.6667, 0.8333, 0.4338], ["N", 0.5, 0.0, 0.4338], ["N", 0.6667, 0.3333, 0.4338], ["N", 0.8333, 0.6667, 0.4338], ["N", 0.8333, 0.1667, 0.4338], ["Ga", 0.0, 0.5, 0.3905], ["Ga", 0.1667, 0.8333, 0.3905], ["Ga", 0.0, 0.0, 0.3905], ["Ga", 0.1667, 0.3333, 0.3905], ["Ga", 0.3333, 0.6667, 0.3905], ["Ga", 0.3333, 0.1667, 0.3905], ["Ga", 0.5, 0.5, 0.3905], ["Ga", 0.6667, 0.8333, 0.3905], ["Ga", 0.5, 0.0, 0.3905], ["Ga", 0.6667, 0.3333, 0.3905], ["Ga", 0.8333, 0.6667, 0.3905], ["Ga", 0.8333, 0.1667, 0.3905], ["N", 0.1667, 0.6667, 0.3764], ["N", 0.3333, 1.0, 0.3764], ["N", 0.1667, 0.1667, 0.3764], ["N", 0.3333, 0.5, 0.3764], ["N", 0.5, 0.8333, 0.3764], ["N", 0.5, 0.3333, 0.3764], ["N", 0.6667, 0.6667, 0.3764], ["N", 0.8333, 1.0, 0.3764], ["N", 0.6667, 0.1667, 0.3764], ["N", 0.8333, 0.5, 0.3764], ["N", 0.0, 0.8333, 0.3764], ["N", 1.0, 0.3333, 0.3764], ["H", 0.3333, 1.0, 0.3539], ["H", 0.1667, 0.1667, 0.3539], ["H", 0.3333, 0.5, 0.3539], ["H", 0.5, 0.8333, 0.3539], ["H", 0.6667, 0.6667, 0.3539], ["H", 0.6667, 0.1667, 0.3539], ["H", 0.8333, 0.5, 0.3539], ["H", 0.0, 0.8333, 0.3539], ["H", 1.0, 0.3333, 0.3539], ["Ga", 0.0027, 0.5018, 0.0007], ["Ga", 0.1706, 0.8357, 0.0012], ["Ga", 0.0021, 0.9992, 0.0031], ["Ga", 0.1711, 0.3386, 0.0006], ["Ga", 0.3367, 0.6683, 0.9981], ["Ga", 0.3444, 0.1691, 0.0018], ["Ga", 0.5027, 0.5022, 0.9989], ["Ga", 0.6693, 0.8338, 0.0002], ["Ga", 0.5036, 0.0004, 0.999], ["Ga", 0.6712, 0.3357, 0.998], ["Ga", 0.8364, 0.6659, 0.001], ["Ga", 0.8355, 0.1668, 0.0008], ["N", 0.1711, 0.6667, 0.0142], ["N", 0.3389, 0.001, 0.0148], ["N", 0.173, 0.1704, 0.0139], ["N", 0.3374, 0.5035, 0.0137], ["N", 0.5022, 0.8324, 0.0135], ["N", 0.507, 0.3394, 0.014], ["N", 0.668, 0.6676, 0.0142], ["N", 0.8343, 0.9999, 0.0148], ["N", 0.6693, 0.1679, 0.0136], ["N", 0.8365, 0.4992, 0.0144], ["N", 0.0025, 0.8332, 0.0151], ["N", 0.003, 0.3343, 0.0142], ["Ga", 0.1677, 0.6664, 0.0572], ["Ga", 0.3344, 0.9999, 0.0576], ["Ga", 0.1681, 0.1679, 0.0575], ["Ga", 0.3345, 0.5013, 0.057], ["Ga", 0.4999, 0.833, 0.0568], ["Ga", 0.5019, 0.3352, 0.0571], ["Ga", 0.6664, 0.6667, 0.0572], ["Ga", 0.8326, 0.9997, 0.0578], ["Ga", 0.6665, 0.167, 0.0568], ["Ga", 0.8333, 0.4992, 0.0573], ["Ga", 0.0001, 0.8326, 0.0579], ["Ga", 0.0004, 0.3336, 0.0574], ["N", 0.0, 0.5, 0.0716], ["N", 0.1667, 0.8333, 0.0716], ["N", 0.0, 0.0, 0.0716], ["N", 0.1667, 0.3333, 0.0716], ["N", 0.3333, 0.6667, 0.0716], ["N", 0.3333, 0.1667, 0.0716], ["N", 0.5, 0.5, 0.0716], ["N", 0.6667, 0.8333, 0.0716], ["N", 0.5, 0.0, 0.0716], ["N", 0.6667, 0.3333, 0.0716], ["N", 0.8333, 0.6667, 0.0716], ["N", 0.8333, 0.1667, 0.0716], ["Ga", 0.0, 0.5, 0.1148], ["Ga", 0.1667, 0.8333, 0.1148], ["Ga", 0.0, 0.0, 0.1148], ["Ga", 0.1667, 0.3333, 0.1148], ["Ga", 0.3333, 0.6667, 0.1148], ["Ga", 0.3333, 0.1667, 0.1148], ["Ga", 0.5, 0.5, 0.1148], ["Ga", 0.6667, 0.8333, 0.1148], ["Ga", 0.5, 0.0, 0.1148], ["Ga", 0.6667, 0.3333, 0.1148], ["Ga", 0.8333, 0.6667, 0.1148], ["Ga", 0.8333, 0.1667, 0.1148], ["N", 0.1667, 0.6667, 0.129], ["N", 0.3333, 1.0, 0.129], ["N", 0.1667, 0.1667, 0.129], ["N", 0.3333, 0.5, 0.129], ["N", 0.5, 0.8333, 0.129], ["N", 0.5, 0.3333, 0.129], ["N", 0.6667, 0.6667, 0.129], ["N", 0.8333, 1.0, 0.129], ["N", 0.6667, 0.1667, 0.129], ["N", 0.8333, 0.5, 0.129], ["N", 0.0, 0.8333, 0.129], ["N", 1.0, 0.3333, 0.129], ["Ga", 0.1667, 0.6667, 0.1722], ["Ga", 0.3333, 1.0, 0.1722], ["Ga", 0.1667, 0.1667, 0.1722], ["Ga", 0.3333, 0.5, 0.1722], ["Ga", 0.5, 0.8333, 0.1722], ["Ga", 0.5, 0.3333, 0.1722], ["Ga", 0.6667, 0.6667, 0.1722], ["Ga", 0.8333, 1.0, 0.1722], ["Ga", 0.6667, 0.1667, 0.1722], ["Ga", 0.8333, 0.5, 0.1722], ["Ga", 0.0, 0.8333, 0.1722], ["Ga", 1.0, 0.3333, 0.1722], ["N", 0.0, 0.5, 0.1864], ["N", 0.1667, 0.8333, 0.1864], ["N", 0.0, 0.0, 0.1864], ["N", 0.1667, 0.3333, 0.1864], ["N", 0.3333, 0.6667, 0.1864], ["N", 0.3333, 0.1667, 0.1864], ["N", 0.5, 0.5, 0.1864], ["N", 0.6667, 0.8333, 0.1864], ["N", 0.5, 0.0, 0.1864], ["N", 0.6667, 0.3333, 0.1864], ["N", 0.8333, 0.6667, 0.1864], ["N", 0.8333, 0.1667, 0.1864], ["Ga", 0.0, 0.5, 0.2296], ["Ga", 0.1667, 0.8333, 0.2296], ["Ga", 0.0, 0.0, 0.2296], ["Ga", 0.1667, 0.3333, 0.2296], ["Ga", 0.3333, 0.6667, 0.2296], ["Ga", 0.3333, 0.1667, 0.2296], ["Ga", 0.5, 0.5, 0.2296], ["Ga", 0.6667, 0.8333, 0.2296], ["Ga", 0.5, 0.0, 0.2296], ["Ga", 0.6667, 0.3333, 0.2296], ["Ga", 0.8333, 0.6667, 0.2296], ["Ga", 0.8333, 0.1667, 0.2296], ["N", 0.1667, 0.6667, 0.2438], ["N", 0.3333, 1.0, 0.2438], ["N", 0.1667, 0.1667, 0.2438], ["N", 0.3333, 0.5, 0.2438], ["N", 0.5, 0.8333, 0.2438], ["N", 0.5, 0.3333, 0.2438], ["N", 0.6667, 0.6667, 0.2438], ["N", 0.8333, 1.0, 0.2438], ["N", 0.6667, 0.1667, 0.2438], ["N", 0.8333, 0.5, 0.2438], ["N", 0.0, 0.8333, 0.2438], ["N", 1.0, 0.3333, 0.2438], ["H", 0.3333, 1.0, 0.2663], ["H", 0.1667, 0.1667, 0.2663], ["H", 0.3333, 0.5, 0.2663], ["H", 0.5, 0.8333, 0.2663], ["H", 0.6667, 0.6667, 0.2663], ["H", 0.6667, 0.1667, 0.2663], ["H", 0.8333, 0.5, 0.2663], ["H", 0.0, 0.8333, 0.2663], ["H", 1.0, 0.3333, 0.2663], ["O", 0.3451, 0.4831, 0.8762], ["Hf", 0.508, 0.8682, 0.9275], ["O", 0.5096, 0.9838, 0.9592], ["O", 0.5079, 0.7644, 0.7983], ["Hf", 0.3443, 0.5083, 0.9269], ["O", 0.665, 0.3308, 0.958], ["O", 0.1824, 0.3469, 0.9586], ["Hf", 0.7061, 0.1327, 0.8772], ["O", 0.5051, 0.021, 0.8944], ["O", 0.0238, 0.5464, 0.6604], ["O", 0.0937, 0.325, 0.8517], ["O", 0.1184, 0.1699, 0.7126], ["Hf", 0.0225, 0.4012, 0.7422], ["O", 0.1697, 0.8245, 0.9616], ["Hf", 0.9771, 0.6732, 0.8196], ["O", 0.5057, 0.7833, 0.7076], ["O", 0.445, 0.1962, 0.8037], ["Hf", 0.3133, 0.7383, 0.8079], ["O", 0.147, 0.6842, 0.8448], ["O", 0.123, 0.3002, 0.6609], ["O", 0.5301, 0.2131, 0.7453], ["O", 0.0086, 0.0141, 0.9623], ["Hf", 0.4279, 0.3006, 0.7648], ["Hf", 0.1606, 0.2152, 0.8755], ["O", 0.2503, 0.2155, 0.8386], ["O", 0.0196, 0.627, 0.7782], ["O", 0.8437, 0.4802, 0.8258], ["Hf", 0.3454, 0.8803, 0.8672], ["O", 0.704, 0.3465, 0.662], ["O", 0.6033, 0.9776, 0.7619], ["O", 0.2165, 0.8564, 0.7974], ["Hf", 0.2054, 0.3385, 0.8067], ["O", 0.9648, 0.7815, 0.7428], ["O", 0.153, 0.4936, 0.9097], ["O", 0.8518, 0.8355, 0.9124], ["O", 0.8021, 0.9521, 0.7074], ["Hf", 0.193, 0.6278, 0.6903], ["O", 0.5217, 0.686, 0.9116], ["O", 0.6318, 0.4505, 0.7798], ["O", 0.2477, 0.8155, 0.7087], ["O", 0.8026, 0.1233, 0.6602], ["Hf", 0.977, 0.3317, 0.9327], ["O", 0.4526, 0.9432, 0.8284], ["O", 0.6333, 0.5241, 0.901], ["O", 0.2992, 0.7174, 0.7622], ["O", 0.0378, 0.9564, 0.8067], ["O", 0.2326, 0.5323, 0.8169], ["Hf", 0.8666, 0.9114, 0.8311], ["Hf", 0.6896, 0.6635, 0.9347], ["O", 0.3165, 0.6667, 0.6579], ["Hf", 0.2888, 0.3384, 0.6888], ["O", 0.5683, 0.4721, 0.8365], ["Hf", 0.0289, 0.8696, 0.8866], ["Hf", 0.6913, 0.1844, 0.7481], ["O", 0.3365, 0.6654, 0.9559], ["O", 0.8324, 0.29, 0.9037], ["O", 0.626, 0.245, 0.8605], ["La", 0.3902, 0.0794, 0.7024], ["Hf", 0.6045, 0.6186, 0.7975], ["O", 0.8067, 0.966, 0.794], ["Hf", 0.1565, 0.8007, 0.7493], ["Hf", 0.8439, 0.508, 0.6833], ["O", 0.6838, 0.8406, 0.9579], ["Hf", 0.643, 0.3306, 0.8208], ["O", 0.3168, 0.3152, 0.9133], ["Hf", 0.6441, 0.9936, 0.8071], ["Hf", 0.9568, 0.1125, 0.6849], ["O", 0.3999, 0.4535, 0.7894], ["Hf", 0.1464, 0.6816, 0.9349], ["La", 0.658, 0.6818, 0.6957], ["O", 0.8339, 0.389, 0.756], ["O", 0.703, 0.9903, 0.9086], ["O", 0.3992, 0.3465, 0.7239], ["O", 0.2335, 0.0031, 0.7461], ["O", 0.4615, 0.4918, 0.665], ["O", 0.9926, 0.0282, 0.8649], ["O", 0.6888, 0.1891, 0.7977], ["O", 0.4819, 0.9867, 0.6597], ["O", 0.3535, 0.1742, 0.9609], ["Hf", 0.5539, 0.5868, 0.8677], ["O", 0.8885, 0.2269, 0.7244], ["O", 0.6478, 0.8183, 0.6571], ["La", 0.0055, 0.0143, 0.7543], ["O", 0.0142, 0.4982, 0.9592], ["O", 0.3157, 0.784, 0.9082], ["O", 0.8598, 0.1661, 0.9601], ["O", 0.0693, 0.3181, 0.7764], ["O", 0.6078, 0.6778, 0.7538], ["La", 0.5403, 0.2743, 0.9203], ["Hf", 0.1888, 0.1641, 0.9429], ["O", 0.8156, 0.6518, 0.9615], ["O", 0.7416, 0.5358, 0.7169], ["O", 0.8161, 0.6903, 0.7957], ["O", 0.7552, 0.04, 0.8459], ["O", 0.1976, 0.4724, 0.713], ["O", 0.1679, 0.0539, 0.9069], ["O", 0.0194, 0.1819, 0.9149], ["O", 0.6055, 0.0887, 0.7101], ["O", 0.2168, 0.9544, 0.8568], ["O", 0.3808, 0.7195, 0.8562], ["Hf", 0.8547, 0.9999, 0.9337], ["O", 0.8217, 0.6502, 0.6615], ["Hf", 0.6259, 0.9619, 0.6819], ["Hf", 0.83, 0.5736, 0.7573], ["Hf", 0.4993, 0.778, 0.7506], ["O", 0.917, 0.7663, 0.8514], ["O", 0.9905, 0.9921, 0.6594], ["O", 0.043, 0.7146, 0.9042], ["O", 0.6637, 0.742, 0.8389], ["Hf", 0.2464, 0.0486, 0.8134], ["O", 0.2231, 0.1875, 0.7815], ["Hf", 0.1974, 0.536, 0.8613], ["O", 0.0085, 0.5626, 0.7177], ["O", 0.4999, 0.5207, 0.9573], ["O", 0.3234, 0.1939, 0.6649]]}, "definitions": "The barrier for holes is the channel's valence edge less the insulator's, and that for electrons is the insulator's conduction edge less the channel's. By our own rule, the glass's valence edge passes over one filled level for every 20 anions, which in oxides usually puts it 0.2 to 0.7 eV under the highest, and with nitrogen can put it further. Its conduction edge passes over up to as many empty levels that are spread over fewer than ten atoms.", "run_times": ["r²SCAN and HSE06 on the channel's crystal (4 atoms): 11 s on 16 vCPUs (Intel Xeon).", "melt, quench and vibrations of the glass with PET-MAD, 6 runs (106 atoms): 1,339 to 1,938 s each on 4 vCPUs (AMD EPYC).", "r²SCAN relaxation of the glass in the DFT code, 6 runs (106 atoms): 173 to 441 s each on 16 vCPUs (AMD EPYC, Intel Xeon).", "levels of the glass in the DFT code, once with HSE06 and twice with dielectric-dependent PBE0, 6 runs (106 atoms): 516 to 2,639 s each on 16 vCPUs (AMD EPYC, Intel Xeon).", "melt and quench of the insulator on the channel with PET-MAD, 10 runs (283 atoms): 720 to 1,614 s each on 16 vCPUs (AMD EPYC, Intel Xeon).", "r²SCAN relaxation of the stack in the DFT code, 10 runs (373 atoms): 406 to 977 s each on 16 vCPUs (AMD EPYC, Intel Xeon)."]}